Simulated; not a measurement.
{"formula": "Rb3As", "space_group": "P6_3/mmc", "property": "refractive index and optical absorption", "method": {"name": "r²SCAN+rVV10 by independent particles, moved to HSE06's gap, without excitons, local fields, phonons or spin–orbit coupling", "program": "dft", "known_error": "In our tests on 54 crystals with direct gaps over 1.2 eV, it missed the refractive index measured below the gap by 3% on average, while Abbe numbers were about a quarter too high, and absorption near the edge was often only half the measured."}, "caution": "The crystal's structure or ground state is in some doubt; see the notes after the results.", "structure": {"cell": {"a": 6.023, "c": 10.624}, "sites": [["Rb", "2b", 0, 0, 0.25], ["Rb", "4f", "1/3", "2/3", 0.5818], ["As", "2c", "1/3", "2/3", 0.25]], "relaxed_in": "r²SCAN+rVV10", "starting_structure": "a calculated one from the Materials Project"}, "values": {"refractive_index_at_long_wavelengths": 2.65, "electronic_permittivity": 7.01, "refractive_index_at_589_nm": 2.25, "refractive_index_at_589_nm_by_polarisation": {"across c": 1.82, "along c": 2.93}, "birefringence_at_long_wavelengths": 0.237, "birefringence_at_589_nm": 1.111, "abbe_number": null, "onset_of_direct_absorption_at_1_per_μm_eV": 0.62, "onset_above_band_gap_eV": 0.23, "onset_of_direct_absorption_at_10_per_μm_eV": 1.7, "direct_absorption_at_589_nm_per_μm": 19, "efficiency_of_an_ideal_solar_cell_0.5_μm_thick_by_direct_absorption_percent": 8.4}, "ground_state": {"method": "r²SCAN+rVV10", "program": "dft", "energy_above_hull_meV_per_atom": 0, "magnetic_order": "none"}, "notes_on_the_results": {"notes": ["Every transition is moved up by 0.24 eV, which makes the least direct gap 0.56 eV, as in HSE06. The band gap in HSE06 is 0.39 eV, and without phonons nothing is absorbed between the two.", "The transition across r²SCAN+rVV10's least direct gap, at Γ, is allowed: its Kane energy 2|p|²/m is 1.09 eV, as a mean over polarisations (0.00 across c and 3.3 along c).", "Some polarisation reaches 1 per μm at 0.57 eV, and at 0.85 eV all of them do, a spread of 0.28 eV. By axis, it is first reached at 0.85 eV across c and 0.57 eV along c.", "Up to 8 eV, the mean ε₂, smoothed, has peaks of 6.5 at 1.9 eV, 5.7 at 2.8 eV, 6.4 at 3.8 eV and 2.4 at 6.8 eV.", "Light of 589 nm lies above the direct gap, so the index there is the real part of a complex one, which we haven't tested and which can change fast with the wavelength. The mean index doesn't rise from 656 nm to 486, where it is 3.16 and 2.61, so it has no Abbe number.", "Sunlight (AM1.5G) offers 67.0 mA/cm² above the band gap of 0.39 eV, of which a film 500 nm thick on a mirror, with no reflection at its front, absorbs 60.7 by direct transitions. With only the radiative loss of a perfect absorber with that gap, a film's efficiency would be 8.4%.", "The onsets share the error of HSE06's gap. In our tests on 27 semiconductors to which it gave under 1 eV, HSE06 missed the measured gap by 0.2 eV on average.", "The remaining notes are on the crystal's structure and ground state.", "In r²SCAN+rVV10, a gap as narrow as this crystal's is often half the real one, or less."]}, "run_times": {"this_property": ["HSE06 single point with band energies, 2 runs (8 atoms, 75 k-points): 26 s (bands at 6 k-points) and 29 s (bands at 3 k-points) on 16 vCPUs (AMD EPYC).", "r²SCAN+rVV10 single point with independent-particle optics, 2 runs (8 atoms, 144 k-points): 19 s (1 k-point for the optics, 12 empty bands) and 3.5 min (56 empty bands) on 4 vCPUs (AMD EPYC).", "Together these used 30 vCPU-minutes."]}}